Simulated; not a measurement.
{"material": "amorphous Zr₆₆Hf₃₄ oxide", "nominal_atomic_percent": {"Hf": 11.33, "O": 66.67, "Zr": 22.0}, "how_its_cells_were_made": "The learned potential PET-MAD-S 1.6 cooled 6 melts of about 100 atoms (starting temperature 4300 to 4500 K) at 94 to 99 K/ps, with its pressure corrected to DFT's, to 45% of their starting temperature, and then to 300 K in a few ps. VASP, in r²SCAN+rVV10 without spin, then relaxed each glass's atoms and volume at 0 K. Springs kept the hot anions from pairing. So fast a quench leaves more disorder than a real glass has, and the composition may really crystallise or unmix.", "cell": "Number 4 of 6. One cell's values scatter about the glass's.", "atoms_in_the_cell": {"Hf": 11, "O": 66, "Zr": 22}, "structure": {"method": "A learned potential's quench, last relaxed in r²SCAN+rVV10 by our DFT code.", "cubic_cell_side_angstrom": 10.634, "positions_angstrom": {"Hf": [[0.23, 3.46, 1.08], [5.7, 4.86, 1.35], [8.59, 5.48, 3.28], [5.34, 6.16, 5.23], [7.2, 8.41, 7.78], [1.14, 0.15, 5.5], [7.83, 10.38, 10.4], [10.48, 9.13, 8.2], [2.61, 7.79, 6.83], [0.67, 2.5, 7.55], [6.6, 1.81, 3.06]], "O": [[1.5, 7.76, 2.92], [1.74, 4.37, 10.53], [10.49, 2.54, 9.61], [1.83, 6.78, 5.33], [8.33, 5.69, 8.78], [8.89, 9.42, 6.93], [3.33, 3.35, 4.57], [10.63, 7.21, 0.21], [4.96, 4.61, 6.39], [2.23, 1.67, 6.33], [8.69, 8.29, 9.18], [7.7, 1.76, 9.77], [3.43, 9.59, 7.08], [1.49, 3.91, 2.68], [9.01, 7.51, 3.37], [4.23, 9.41, 9.85], [4.35, 5.26, 10.15], [6.21, 8.96, 0.77], [2.24, 4.0, 7.84], [5.3, 9.08, 3.49], [8.56, 1.54, 3.76], [0.84, 3.81, 5.61], [3.44, 9.02, 1.59], [4.52, 1.23, 10.18], [0.67, 0.31, 7.68], [7.67, 6.27, 1.52], [6.5, 9.38, 6.15], [8.53, 4.26, 4.97], [4.32, 7.85, 5.53], [2.19, 1.75, 9.12], [4.63, 1.13, 7.13], [6.81, 6.45, 3.97], [4.5, 1.13, 2.65], [3.66, 6.5, 7.98], [1.62, 9.67, 9.72], [6.73, 4.38, 10.35], [6.06, 1.01, 4.78], [9.9, 1.57, 1.25], [0.64, 10.13, 1.51], [1.05, 1.47, 3.75], [10.6, 5.68, 3.89], [3.8, 5.96, 3.86], [10.11, 1.51, 5.89], [6.72, 6.48, 6.84], [8.65, 9.23, 1.31], [9.75, 3.84, 7.64], [5.11, 6.78, 1.75], [6.14, 7.19, 9.24], [2.86, 9.86, 4.52], [9.68, 10.47, 9.63], [1.08, 7.3, 8.24], [4.17, 3.5, 1.51], [2.67, 7.13, 10.57], [10.29, 9.82, 4.33], [9.5, 3.8, 2.55], [6.65, 3.8, 2.79], [7.56, 1.38, 6.88], [0.87, 8.88, 6.3], [9.54, 6.83, 6.19], [7.78, 9.85, 3.64], [4.71, 3.25, 8.58], [7.11, 3.72, 7.86], [1.98, 1.99, 1.0], [9.58, 4.73, 0.15], [6.8, 0.75, 1.38], [6.65, 10.13, 8.8]], "Zr": [[8.16, 0.15, 5.53], [2.81, 2.25, 2.92], [7.09, 8.25, 2.65], [3.42, 3.14, 10.29], [3.68, 3.03, 6.69], [2.11, 5.82, 9.16], [0.65, 0.76, 10.43], [8.61, 3.58, 9.4], [10.15, 2.94, 4.36], [1.93, 5.01, 4.32], [4.66, 7.57, 10.58], [6.3, 1.73, 8.28], [8.79, 6.67, 10.49], [8.58, 5.24, 6.74], [3.28, 0.07, 8.71], [5.77, 5.18, 8.51], [3.47, 8.05, 3.45], [4.81, 10.14, 5.41], [10.58, 7.66, 4.66], [4.85, 10.49, 1.06], [9.55, 10.59, 2.57], [1.41, 8.37, 0.97]]}}, "density": {"method": "The volume that VASP's r²SCAN+rVV10 gave after the learned potential's quench.", "known_error": "It was 4% from the measured density (root mean square) in 45 oxide glasses and dense films.", "g_per_cm3": 6.94}, "thermal_conductivity": {"method": "Calculated by the harmonic theory of Allen and Feldman, in r²SCAN+rVV10 without spin, by our plane-wave PAW DFT code. That relaxed the cell's atoms again at its volume, to 0.003 eV/Å, and found its force constants by perturbation theory, at 500 eV and Γ. They were interpolated to 4×4×4 wavevectors, with the long-ranged forces of the Born charges. A mode's diffusivity sums its couplings to the others by the heat flux, and we gave that sum's delta function a Gaussian's standard deviation of 1.1 meV, which is four spacings of the lower half of the modes. The modes have Bose–Einstein statistics, and the structure is frozen at every temperature. Anharmonicity, the long free paths of sound waves, any electrons' heat and a film's interfaces are left out.", "known_error": "It usually reads low, and it failed its check on films. For about 55 bulk oxide glasses at room temperature, it gave a median 0.8 of the measured value, and 0.65 to 1.1 for eight in ten. About a quarter of those were measured as diffusivities, which we multiplied by our own heat capacities. For 19 oxide and nitride films the median was 0.8 too, but that range was 0.5 to 1.6, and it predicted the changes between one laboratory's films no better than assuming none. In–Zn and In–Ga–Zn oxides read 0.45 to 0.75, and no oxide of Hf or Zr could be checked. Other temperatures are nearly unchecked, and the cold values can be much lower still, as Si₃N₄'s was at 100 K.", "at_300_k_w_per_m_k": 0.999, "along_x_y_and_z_at_300_k_w_per_m_k": [0.962, 1.04, 0.995], "by_temperature_w_per_m_k": {"100 K": 0.482, "150 K": 0.68, "200 K": 0.824, "250 K": 0.927, "300 K": 0.999, "400 K": 1.09, "500 K": 1.14, "600 K": 1.17}}, "dielectric_response": {"method": "Perturbation theory in r²SCAN+rVV10 by our DFT code, on a shifted 2×2×2 mesh, with the ions' part from the harmonic modes at Γ. One soft mode can dominate that part in a cell.", "known_error": "These weren't themselves checked against measurements. In 356 oxide cells both constants were a median 2% above those of a method in VASP, whose static constant erred by about 25% against measured oxides. That one was 1.6 to 1.8 times too high for five of nine films with much La or Zr, and only 0.4 to 0.6 of the four highest measured constants, those of Nb₂O₅, SrTa₂O₆, LaLuO₃ and a bismuth borate.", "electronic_dielectric_constant": 4.72, "static_dielectric_constant": 24.1, "mean_born_charges_e": {"Hf": 5.09, "O": -2.57, "Zr": 5.16}}, "run_times": ["r²SCAN+rVV10 relaxation, perturbation theory with a field and Allen–Feldman sums in our DFT code (99 atoms): 632 s on 16 vCPUs (AMD EPYC)."]}